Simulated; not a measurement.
{"formula": "InTeCl", "space_group": "P2_1/c", "property": "band gap under pressure", "method": {"name": "r²SCAN+rVV10, from cells of slightly less and more volume with the shape and atoms relaxed, at 0 K", "program": "dft", "known_error": "In our tests of r²SCAN on nine mostly stiff crystals without moments, the gap's dE/d ln V was on average 1.0 eV from the measured one and its dE/dP 7 meV per GPa, though a soft crystal's error per GPa can be many times that."}, "notes": ["Its molecules, chains or layers are only weakly bound to one another, so the modulus, and any slope per GPa, is rough.", "The slopes leave out spin–orbit coupling, which can change them.", "The remaining notes are on the crystal's structure and ground state.", "The gap in r²SCAN+rVV10 is typically 20 to 30% too narrow, by our tests.", "With spin–orbit coupling a gap in r²SCAN+rVV10 is usually too narrow, so it needn't be nearer the real one than the gap without."], "caution": "Some of these results are doubtful; see the notes after them.", "values": {"gap_slope_with_pressure_meV_per_GPa": -4.7, "gap_slope_with_log_volume_eV": 0.08, "least_direct_gap_slope_with_log_volume_eV": -0.11, "hydrostatic_bulk_modulus_GPa": 17.5}, "structure": {"cell": {"a": 7.413, "b": 14.213, "c": 7.059, "beta": 93.99}, "sites": [["In", "4e", 0.1777, 0.1889, 0.3678], ["In", "4e", 0.2066, 0.0246, 0.8727], ["Te", "4e", 0.1599, -0.0017, 0.2658], ["Te", "4e", 0.3988, 0.1725, 0.7264], ["Cl", "4e", 0.0662, 0.7341, 0.475], ["Cl", "4e", 0.3896, 0.6025, 0.2665]], "relaxed_in": "r²SCAN+rVV10", "starting_structure": "a calculated one from the Materials Project"}, "ground_state": {"method": "r²SCAN+rVV10", "program": "dft", "energy_above_hull_meV_per_atom": 1, "band_gap_eV": 2.13, "band_gap_with_spin_orbit_eV": 1.99, "magnetic_order": "none"}, "notes_on_the_results": {"notes": ["With 2% less and more volume (steps of 0.02 in ln V), and the shape and atoms relaxed, the pressure changes by +0.38 and −0.32 GPa, which is a bulk modulus of 17.5 GPa. Each 1% of volume changes a by 0.50%, b by 0.16% and c by 0.32%, and the angles too.", "The r²SCAN+rVV10 gap changes by −6 meV when squeezed and by −2 meV when stretched, so dE/d ln V is 0.08 eV and dE/dP is −4.7 meV per GPa. The two sides differ, so that slope is rough.", "The least direct gap changes by +2 meV when squeezed and by −2 meV when stretched, so its dE/d ln V is −0.11 eV and its dE/dP is 6.3 meV per GPa.", "A slope of under 1 eV in the volume is within the method's error, so even its sign is unsure.", "The remaining notes are on the crystal's structure and ground state.", "The ground state's band edges weren't searched for again with spin–orbit coupling, so its gap with that may be too wide."]}, "run_times": {"this_property": ["r²SCAN+rVV10 relaxation in a fixed cell, 7 runs (24 atoms, 60 k-points): from 14 s (1 step) to 2.0 min (7 steps) on 16 vCPUs, summing to 6.8 min.", "r²SCAN+rVV10 single point with band energies, 3 runs (24 atoms, 18 k-points, bands at 28 k-points): 15 to 17 s each on 16 vCPUs, summing to 49 s.", "Together these used 2.0 vCPU-hours."]}}